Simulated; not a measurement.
{"formula": "Ca2Pd3Au9", "space_group": "C222", "property": "Mössbauer parameters", "of": {"nucleus": "197Au"}, "method": {"name": "r²SCAN", "program": "dft", "known_error": "Those of linear gold(I) were 11 to 38% too small, and those of square-planar gold(III) up to 1.9 mm/s off, most of all where the measured one is near zero."}, "notes": ["Spin–orbit coupling is left out, which can move the gradients at and beside Au. In our tests it moved some heavy elements' by next to nothing, and Bi's in Bi₂Se₃ by over half.", "Where the asymmetry is near 1, the signs and Vzz's axis say little."], "structure": {"cell": {"a": 5.415, "b": 9.856, "c": 9.849}, "sites": [["Ca", "4k", 0.25, 0.25, 0.7484], ["Pd", "2a", 0, 0, 0], ["Pd", "2b", 0, 0.5, 0], ["Pd", "2c", 0.5, 0, 0.5], ["Au", "2d", 0, 0, 0.5], ["Au", "4k", 0.25, 0.25, 0.047], ["Au", "4k", 0.25, 0.25, 0.4458], ["Au", "8l", 0.2476, 0.4496, 0.2464]], "relaxed_in": "r²SCAN", "starting_structure": "a guess, made by putting other elements into another crystal's structure, and relaxing or resizing it with learned potentials"}, "values": {"sites": {"Au1": {"isomer_shift_mm_per_s": null, "quadrupole_splitting_mm_per_s": -1.2, "Vzz_1e21_V_per_m2": -11.3, "asymmetry": 0.07, "Vzz_axis": "along a (towards a neighbouring Pd)"}, "Au2": {"isomer_shift_mm_per_s": null, "quadrupole_splitting_mm_per_s": 2.46, "Vzz_1e21_V_per_m2": 21.8, "asymmetry": 0.64, "Vzz_axis": "along c (towards a neighbouring Ca)"}, "Au3": {"isomer_shift_mm_per_s": null, "quadrupole_splitting_mm_per_s": -2.46, "Vzz_1e21_V_per_m2": -20.2, "asymmetry": 0.97, "Vzz_axis": "at 45° to its shortest bond (to Au)"}, "Au4": {"isomer_shift_mm_per_s": null, "quadrupole_splitting_mm_per_s": 2.41, "Vzz_1e21_V_per_m2": 20.6, "asymmetry": 0.81, "Vzz_axis": "along b (towards a neighbouring Ca)"}}}, "ground_state": {"method": "r²SCAN", "program": "dft", "energy_above_hull_meV_per_atom": 0, "magnetic_order": "none"}, "notes_on_the_results": {"notes": ["The parameters are for atoms at rest. Velocities are for the γ ray of 77.3 keV. The splitting has the sign of eQVzz, for the ground level's tabulated quadrupole moment Q of +547 mb (Stone, IAEA, INDC(NDS)-0833, 2021). A site's number counts its element's sites in the structure's order.", "At Au1 the isomer shift comes out as +0.23 mm/s.", "At Au2 the isomer shift comes out as +2.22 mm/s.", "At Au3 the isomer shift comes out as +2.19 mm/s.", "At Au4 the isomer shift comes out as +2.21 mm/s.", "By Löwdin's projections in the DFT code, Au2's d orbitals hold 9.74 electrons, and dxy + dx²−y² − (dxz + dyz)/2 − dz² is −0.01, with z along the axis of Vzz; Au3's d orbitals hold 9.75 electrons, and dxy + dx²−y² − (dxz + dyz)/2 − dz² is +0.02, with z along the axis of Vzz; Au4's d orbitals hold 9.75 electrons, and dxy + dx²−y² − (dxz + dyz)/2 − dz² is 0.00, with z along the axis of Vzz. These counts move charge from anions to cations, so they compare only between sites with like neighbours, and to about 0.03 electron. A positive imbalance makes Vzz more positive, but uneven p orbitals, which aren't counted, often outweigh it.", "The isomer shift is against a source in Pt, from the density at the nucleus by a straight line that is fitted to the measured shifts of 12 sites. It misses those by nearly a fifth of their range, so the shift isn't given as a value."]}, "run_times": {"this_property": ["r²SCAN single point with electric field gradients (14 atoms, 800 k-points): 3.3 min on 4 vCPUs (Intel Xeon).", "r²SCAN single point with electric field gradients on a coarser k-mesh as a check (14 atoms, 405 k-points): 4.1 min on 4 vCPUs (Intel Xeon).", "r²SCAN single point (14 atoms, 405 k-points): 31 s on 16 vCPUs (AMD EPYC).", "Together these used 38 vCPU-minutes."]}}